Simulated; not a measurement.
{"formula": "Ag4PbCl6", "space_group": "Cm", "property": "orbital make-up of the electronic states", "method": {"name": "r²SCAN+rVV10, with Löwdin's projections of the states", "program": "our DFT code", "known_error": "In our tests on 61 crystals, our DFT code and VASP agreed within 0.05 eV on a centre and 1 point on a share nine times in ten, but another choice of orbitals often changes a share by 10 to 60% of itself, and typically moves a centre by 0.1 eV, or by 0.3 for an early metal's d and 0.7 for a metal's p."}, "notes": ["Our DFT code projects the states on free atoms' orbitals, made orthogonal by Löwdin's method, and our own script averages over energy, so counts and shares are approximate.", "A shell's centre is the mean energy of the middle 80% of its filled states, over all its element's atoms, and its marks are the means around their 10% and 90% points. Its count includes its share of the bonds, so a formally empty shell has one too.", "Energies are from the valence-band top, and states are counted down to −12 eV, or −17 for Pb 6s, Pb 6p and Cl 3p. A shell may have gaps between its marks, so its centre is a mean and needn't be a level. Weight in a distant band can pull a mark far out, and the centre too.", "The shares of the highest filled and the lowest empty state are means over any states that are degenerate with them. Those within 0.3 eV can differ, since a flatter band nearby can outweigh that state.", "These states are calculated without spin–orbit coupling, which would split Pb 6p.", "The remaining notes are on the crystal's structure and ground state.", "r²SCAN+rVV10 puts Cu's and Ag's filled d levels too high, so such a compound's gap is typically 1 to 2 eV too narrow, and can close.", "With spin–orbit coupling a gap in r²SCAN+rVV10 is usually too narrow, so it needn't be nearer the real one than the gap without."], "caution": "Some of these results are doubtful; see the notes after them.", "values": {"filled_shells": {"Ag 4d": {"electrons_per_atom": 9.9, "centre_eV": -2.07, "lower_mark_eV": -3.7, "upper_mark_eV": -0.7}, "Pb 6s": {"electrons_per_atom": 2.0, "centre_eV": -6.87, "lower_mark_eV": -8.1, "upper_mark_eV": -1.9}, "Pb 6p": {"electrons_per_atom": 1.2, "centre_eV": null, "lower_mark_eV": null, "upper_mark_eV": -1.4}, "Cl 3p": {"electrons_per_atom": 5.5, "centre_eV": -2.78, "lower_mark_eV": -4.5, "upper_mark_eV": -0.6}}, "shares_within_0.3_eV_of_the_valence_band_top_percent": {"Cl 3p": 51, "Ag 4d": 47, "the rest": 1}, "shares_within_0.3_eV_of_the_conduction_band_bottom_percent": {"Pb 6p": 46, "Cl 3p": 8, "Ag 4d": 3, "the rest": 43}, "shares_of_the_highest_filled_state_percent": {"Ag 4d": 50, "Cl 3p": 49, "the rest": 2}, "shares_of_the_lowest_empty_state_percent": {"Pb 6p": 46, "Cl 3p": 6, "Ag 4d": 3, "the rest": 45}}, "structure": {"cell": {"a": 7.069, "b": 7.056, "c": 10.843, "beta": 109.41}, "sites": [["Ag", "2a", 0, 0, 0], ["Ag", "2a", 0.4462, 0, 0.9728], ["Ag", "4b", 0.3041, 0.2202, 0.6604], ["Pb", "2a", 0.6474, 0, 0.3111], ["Cl", "2a", 0.6057, 0, 0.7975], ["Cl", "2a", 1.068, 0, 0.7743], ["Cl", "4b", -0.0153, 0.2547, 0.4609], ["Cl", "4b", 0.3283, 0.2482, 0.117]], "relaxed_in": "r²SCAN+rVV10", "starting_structure": "a calculated one from the Alexandria database"}, "ground_state": {"method": "r²SCAN+rVV10", "program": "our DFT code", "energy_above_hull_meV_per_atom": 67, "magnetic_order": "none"}, "notes_on_the_results": {"notes": ["Part of Pb 6p lies far down, among the s bands, which pull its lower mark down to −14.9 eV, and can pull its centre too, which comes out at −4.98 eV, so neither is given as a value.", "The rest of the states lies in shells that aren't named, such as most elements' outer s, or in no orbital, as between the atoms. At the conduction-band bottom it is so large that the named shells are a poor description. Most metals' empty p shells aren't projected on, so their neighbours' counts and shares take in part of that weight.", "The remaining notes are on the crystal's structure and ground state.", "The crystal's relaxation moved far from the starting structure."]}, "run_times": {"this_property": ["Our DFT code, r²SCAN+rVV10 single point with density of states (11 atoms, 75 k-points, 864-point k-mesh for the density of states): 91 s on 16 vCPUs (Intel Xeon)."]}}